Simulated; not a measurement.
{"formula": "In2CrS4", "space_group": "Imma", "property": "band gap", "method": {"name": "HSE06, without phonons or spin–orbit coupling", "program": "dft", "known_error": "In our tests on 44 magnetic insulators of 3d metals, HSE06 missed the measured gap, mostly an edge of absorption, by 0.7 eV on average, and was usually too wide."}, "notes": ["HSE06's band edges were sought on its k-mesh, at points where the ground state's bands lie at or near their edges, and where its own levels pointed to a narrower gap. So a place that symmetry doesn't fix is usually taken from those bands, and is only rough.", "HSE06 can open a false gap in a magnetic chalcogenide, pnictide or intermetallic compound of V, Cr, Fe, Co or Ni that is really a metal, or make a real gap far too wide: in one of our tests three times the measured one.", "HSE06 with spin–orbit coupling isn't set up here for magnets.", "Spin–orbit coupling, which is left out, may change this gap.", "Coordinates of k are in the reciprocal axes of the conventional cell.", "The remaining notes are on the crystal's structure and ground state.", "r²SCAN can give a metal moments that are too large, or that the real one lacks, and can choose the wrong order."], "caution": "The crystal's structure or ground state is in some doubt; see the notes after the results.", "values": {"band_gap_eV": 0.65, "gap_type": "indirect, but nearly direct", "valence_top_at": "near k = (0, 0.11, 0)", "conduction_bottom_at": "Γ", "least_direct_gap_eV": 0.66, "least_direct_gap_at": "Γ", "band_gap_with_spin_orbit_eV": null}, "structure": {"cell": {"a": 7.289, "b": 7.524, "c": 11.145}, "sites": [["In", "4a", 0, 0, 0], ["In", "4e", 0, 0.25, 0.6387], ["Cr", "4c", 0.25, 0.25, 0.25], ["S", "8h", 0, 0.0293, 0.2369], ["S", "8i", 0.2463, 0.25, 0.0127]], "relaxed_in": "r²SCAN", "starting_structure": "a calculated one from the Materials Project"}, "ground_state": {"method": "r²SCAN", "program": "dft", "energy_above_hull_meV_per_atom": 45, "band_gap_eV": 0.0, "magnetic_order": "antiferromagnetic", "kind_of_order_is_decided_in_this_method": false}, "notes_on_the_results": {"notes": ["At their nearest, the two edges' k-points lie 0.09 Å⁻¹ apart.", "The structure was relaxed as a metal's, since r²SCAN leaves it no gap.", "The remaining notes are on the crystal's structure and ground state.", "Learned potentials relaxed some other structures of this formula and put them higher, and DFT didn't calculate them, so one may still be lower.", "The magnetic order is undecided, since the lowest states are too close to rank with confidence.", "The ground state's bands, in r²SCAN, touch or overlap only slightly, and that functional can close a real gap."]}, "run_times": {"this_property": ["HSE06 single point with band energies, 2 runs (14 atoms, 48 k-points, spin-polarised): 67 s (bands at 9 k-points) and 70 s (bands at 4 k-points) on 16 vCPUs (AMD EPYC).", "PBEsol+U single point, 2 runs (14 atoms, 2×2×2 k-mesh, spin-polarised): 8 s each on 4 vCPUs (AMD EPYC).", "PBEsol+U search for the lowest filling of the orbitals (14 atoms, 2×2×2 k-mesh, spin-polarised, light settings): 14 s on 4 vCPUs (AMD EPYC).", "HSE06 single point with band energies (14 atoms, 48 k-points, bands at 12 k-points, spin-polarised): 10 min on 16 vCPUs (AMD EPYC).", "Together these used 3.3 vCPU-hours."]}}